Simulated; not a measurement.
{"formula": "Bi2Cu2InO4S2", "space_group": "I4/mmm", "property": "optical response and colour of a metal", "method": {"name": "r²SCAN+rVV10", "program": "dft", "known_error": "In our tests on 21 metals, its reflectance near 633 nm missed the measured one by 4 percentage points in the median, but by 19 to 28 in copper, TiN and AuAl₂, and in an earlier test by 38 in VN."}, "notes": ["The spectrum is that of independent particles, without local fields or spin–orbit coupling. The free electrons' damping isn't calculated, but taken as 0.1 eV. The transitions between bands are smeared by 0.1 eV, and their lifetimes, which would smooth peaks and dips, are left out.", "A reflectance is a flat surface's at normal incidence, and the colour is that of its mirror reflection in daylight. They and ε are means over polarisations. The film is free-standing and has that mean ε, and the sunlight is AM1.5G. The sphere is far smaller than the wavelength, and a value for a range is a mean over photon energy. The dip is the lowest clear local minimum from 390 to 750 nm, and its place is only rough.", "Local fields would change ε most for light polarised perpendicular to its layers.", "The lowest plasmon is taken as the first energy at which ε₁ rises through zero with an ε₂ under 2, or under 5 if that zero is sharp. The strongest peak of energy loss can lie far higher.", "The remaining notes are on the crystal's structure and ground state.", "r²SCAN binds monovalent Cu in oxides too weakly against divalent Cu and the metal, by about 0.1 eV for each Cu atom in our test against measurement. So it makes Cu₂O unstable against CuO and Cu, though the real one is stable."], "structure": {"cell": {"a": 3.776, "c": 23.642}, "sites": [["Bi", "4e", 0, 0, 0.3958], ["Cu", "4d", 0, 0.5, 0.25], ["In", "2a", 0, 0, 0], ["O", "8g", 0, 0.5, 0.0557], ["S", "4e", 0, 0, 0.1922]], "relaxed_in": "r²SCAN+rVV10", "starting_structure": "a calculated one from the Alexandria database"}, "values": {"unscreened_plasma_energy_of_free_electrons_eV": 1.72, "least_unscreened_plasma_energy_over_polarisations_eV": 0.31, "polarisation_of_plasmon_and_onset": "across c", "lowest_plasmon_eV": 0.99, "interband_onset_eV": null, "width_of_clear_window_above_plasmon_eV": 0.81, "reflectance_percent": {"450 nm": 20, "550 nm": 25, "633 nm": 21, "650 nm": 20}, "permittivity_at_633_nm": {"ε1": 7.0, "ε2": 1.2}, "dip_in_reflectance": {"wavelength_nm": 490, "reflectance_percent": 15}, "interband_ε2": {"0.5 eV": 9.6, "0.75 eV": 0.48, "1 eV": 0.28, "1.25 eV": 0.35, "1.5 eV": 1.7, "2 eV": 1.2, "3 eV": 0.94, "5 eV": 7.1}, "colour_CIELAB": {"L*": 55, "a*": -3, "b*": 6, "C*": 7}, "sunlight_absorbed_by_an_opaque_piece_percent": 75, "daylight_through_a_10_nm_film_percent": 70, "width_of_hyperbolic_range_eV": 0.52, "absorption_of_a_small_sphere_in_water_um2_per_um3": {"400 to 700 nm": 4.1, "700 to 1350 nm": 2.1}, "mean_interband_ε2_from_800_to_2500_nm": 1.2}, "ground_state": {"method": "r²SCAN+rVV10", "program": "dft", "energy_above_hull_meV_per_atom": 34, "magnetic_order": "none"}, "notes_on_the_results": {"notes": ["The free electrons' plasma energy is 1.72 eV (2.1 across c and 0.3 along c). The plasmon is given for light polarised across c, where the crystal conducts best. With the transitions between bands, the lowest plasmon lies at 0.99 eV, where that polarisation's ε₁ rises through zero and ε₂, with the free electrons' part, is 0.45. By axis, the lowest plasmons are: 0.99 eV across c and none under 8 eV along c.", "Up to 8 eV, the mean ε₂ of the transitions between bands has local peaks of 2.0 at 1.6 eV, 3.9 at 2.3 eV and 8.1 at 4.8 eV. For light polarised across c, the ε₂ of the transitions between bands is already over 1 at 0.3 eV, the lowest energy that is looked at, so no onset is given. But it falls under 1 higher up. Counting only energies below 5 eV, it stays there longest from 0.70 eV, and that stretch ends at 1.80 eV. It stays under 1 from the plasmon up to 1.80 eV, which is a clear window of 0.81 eV.", "At 633 nm, depending on the polarisation, it reflects 22% across c and 18% along c, a contrast of 4 points.", "Between 0.5 and 5 eV, a small sphere of it in water absorbs with its most prominent peak at 0.84 eV, where its cross-section for each volume is 79 μm² per μm³ and ε is −3.6 + 0.76i for the polarisation that absorbs most. The sphere's plasmon needs ε₁ near −3.5 and a small ε₂.", "From 0.44 eV to 0.96 eV the crystal is hyperbolic: ε₁ is negative for one polarisation and positive for another, and in both larger in size than ε₂. The loss matters least at 0.76 eV, where ε is −6.7 + 1.3i across c and 7.7 + 0.68i along c. Its lower end is set by the negative ε₁, and just beyond it ε is −33 + 35i across c. Its upper end is set by the negative ε₁, and just beyond it ε is −0.38 + 0.48i across c.", "The remaining notes are on the crystal's structure and ground state.", "The ground state's Fermi level lies about 0.3 eV below a gap of about 1.1 eV, with 1 hole between them for every 11 atoms."]}, "run_times": {"this_property": ["r²SCAN+rVV10 single point with independent-particle optics (11 atoms, 400 k-points, 100-point k-mesh for the optics, 111 bands, k·p interpolation between the k-points): 59 s on 4 vCPUs (AMD EPYC)."]}}